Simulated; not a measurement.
{"formula": "YbFe2O4", "space_group": "R-3m", "property": "sound speeds, the Debye temperature, and rough estimates of the thermal conductivity", "method": {"name": "Christoffel's equation for sound, starting from the crystal as relaxed in revPBE+D3", "program": "dft", "in_general": "The elastic constants, from strained cells in the ground state's own method, give the speeds and the Debye temperature. Cahill's model gives the conductivity of a glass, and Slack's formula a rough one for the crystal, with no scattering calculated and the anharmonicity guessed from Poisson's ratio. In our test on 51 measured crystals, with r²SCAN's elastic constants, Slack's was typically off by a factor of 2.6, either way. The ground state's own program gives the stresses. Our own scripts fit the elastic constants to them, and apply the published formulas.", "caveats": ["The ground state's runs didn't search the filling of the open d or f shell, so a state of lower energy, perhaps with a gap, may have been missed."]}, "caution": "Some of these results are doubtful; see the notes after them.", "structure": {"cell": {"a": 3.428, "c": 25.462}, "sites": [["Yb", "3a", 0, 0, 0], ["Fe", "6c", 0, 0, 0.2152], ["O", "6c", 0, 0, 0.1297], ["O", "6c", 0, 0, 0.2893]], "relaxed_in": "revPBE+D3", "starting_structure": "a measured one from the Crystallography Open Database"}, "values": {"longitudinal_sound_speed_of_a_polycrystal_in_km/s": null, "shear_sound_speed_of_a_polycrystal_in_km/s": null, "Debye_mean_of_the_sound_speeds_in_km/s": null, "highest_sound_speed_in_any_direction_in_km/s": null, "lowest_sound_speed_in_any_direction_in_km/s": null, "acoustic_impedance_of_a_polycrystal_in_MRayl": null, "Debye_temperature_from_the_elastic_constants_in_K": null, "least_lattice_thermal_conductivity_at_300_K_by_Cahill's_model_in_W/(m_K)": null, "lattice_thermal_conductivity_at_300_K_by_Slack's_formula_in_W/(m_K)": null}, "notes_on_the_results": {"notes": ["Sound, from the elastic constants by the DFT code's revPBE+D3: not settled. The energy jumps in a strained cell, as it does where the electrons end in another state, so the stresses give no reliable elastic constants."], "on_the_method": {"caveats": ["D3's coefficients change steeply with this crystal's size, which may have given it a false cell, energy, modulus or magnetic order."]}}, "run_times": {"this_calculation": ["revPBE+D3 relaxation in a fixed cell for the elastic constants, 9 runs (14 atoms, 1,568 k-points, spin-polarised): from 12 min (8 steps) to 34 min (24 steps) on 16 vCPUs, summing to 3.5 h.", "revPBE+D3 relaxation in a fixed cell for the elastic constants, with its SCF unconverged, 3 runs (14 atoms, 1,568 k-points, spin-polarised): 5.5 to 17 min each on 16 vCPUs, summing to 29 min.", "Together these used 64 vCPU-hours."]}}